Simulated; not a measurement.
{"formula": "SrSe", "space_group": "Fm-3m", "property": "relaxed structure and ground state", "method": {"name": "vdW-DF-cx", "program": "VASP 6.6.1", "in_general": "The crystal is relaxed with density functional theory in VASP, a plane-wave PAW code, using vdW-DF-cx, a nonlocal van der Waals functional, with spin. DFT starts from a learned potential's guess (PET-MAD or PET-OMat) where that lies near the starting structure, and from the starting structure too where the guess goes far. A few collinear magnetic orders are tried wherever a moment survives, and the relaxation keeps the starting symmetry unless such an order lowers it. All this is at 0 K, for perfectly ordered crystals, without zero-point energy, spin–orbit coupling or a Hubbard U. VASP gives the energies, forces and stresses, and our own optimiser moves the atoms and the cell, with the stress corrected for the finite cutoff."}, "structure": {"cell": {"a": 6.219}, "sites": [["Sr", "4a", 0, 0, 0], ["Se", "4b", 0.5, 0.5, 0.5]], "relaxed_in": "vdW-DF-cx", "starting_structure": "a measured one from the Crystallography Open Database", "before_relaxation": {"space_group": "Fm-3m", "cell": {"a": 6.23}, "sites": [["Sr", "4a", 0, 0, 0], ["Se", "4b", 0.5, 0.5, 0.5]]}}, "values": {"volume_Å3_per_atom": 30.06, "density_g_per_cm3": 4.6, "formation_energy_eV_per_atom": -2.134, "band_gap_eV": 2.14, "least_direct_gap_eV": 2.72, "magnetic_order": "none"}, "measured": ["Measured at an unlisted temperature: a = 6.230 Å (Wyckoff, Crystal Structures, volume 1, 1963; COD 9008729). The relaxed volume is 0.5% smaller."], "notes_on_the_results": {"notes": ["Relaxed SrSe: space group Fm-3m, 2 atoms in the primitive cell, 30.06 Å³ per atom, 4.60 g/cm³", "Neighbours: Sr has 6 Se at 3.11 Å [SrSe₆ octahedron]. Se has 6 Sr at 3.11 Å.", "Formation energy: −2.134 eV per atom, from fcc Sr (space group Fm-3m) and trigonal Se (space group P3_121).", "Magnetism: no moments survive from a start with parallel spins.", "Band gap (vdW-DF-cx): 2.14 eV, indirect, from Γ to X. The least direct gap is 2.72 eV, at X."]}, "run_times": {"this_calculation": ["VASP, vdW-DF-cx single point, 2 runs (2 atoms): 14 s (4×4×4 k-mesh, spin-polarised, light settings) and 15 s (7×7×7 k-mesh) on 16 vCPUs (AMD EPYC).", "The learned potential PET-OMat, finite-difference Hessian to precondition DFT's relaxation (2 atoms): 8 s on 4 vCPUs (AMD EPYC).", "VASP, vdW-DF-cx relaxation (2 atoms, 4×4×4 k-mesh, 3 steps): 25 s on 16 vCPUs (AMD EPYC).", "VASP, vdW-DF-cx single point with band energies (2 atoms, 6×6×6 k-mesh, bands at 52 k-points): 18 s on 16 vCPUs (AMD EPYC).", "Together these used 20 vCPU-minutes."]}}